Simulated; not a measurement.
{"formula": "Ca2LaSbO6", "space_group": "Pc", "property": "large polarons", "method": {"name": "r²SCAN, by Fröhlich's model and Feynman's solution of it, from the band masses, the Born charges and the vibrations at Γ", "program": "dft", "known_error": "In our tests on six simple semiconductors and halides, the electrons' coupling lay within 20% of the value that follows from measurements in five (listed by Devreese, arXiv:cond-mat/0004497) and was half of it in CuCl (whose measured phonon we took from memory), and holes, edges of d or f bands and compounds of Pb, Bi or Po weren't tested."}, "notes": ["Spin–orbit coupling is left out. Where an edge is made of the levels of Sb, other than s levels, it can change that carrier's mass severalfold, and the other values change with the mass.", "Masses are in electron masses, at the polar phonons' energy from each band edge, and α is the Fröhlich coupling. The model leaves out short-range forces, which can trap a carrier whatever its α.", "Here k is in the reciprocal vectors of the cell that is given.", "The remaining notes are on the crystal's structure and ground state.", "The gap in r²SCAN is typically 20 to 30% too narrow, by our tests."], "structure": {"cell": {"a": 5.67, "b": 5.891, "c": 9.947, "beta": 124.74}, "sites": [["Ca", "2a", 0, 0.1965, 0], ["Ca", "2a", 0.2312, 0.2475, 0.7476], ["La", "2a", 0.4639, 0.3012, 0.4945], ["Sb", "2a", 0.7293, 0.249, 0.2456], ["O", "2a", 0.0651, 0.0664, 0.2983], ["O", "2a", 0.3927, 0.4312, 0.1938], ["O", "2a", 0.4859, 0.0288, 0.6801], ["O", "2a", 0.6156, 0.2963, 0.0171], ["O", "2a", 0.8511, 0.1983, 0.4758], ["O", "2a", 0.9708, 0.4693, 0.8123]], "relaxed_in": "r²SCAN", "starting_structure": "a calculated one from the Alexandria database"}, "values": {"electron_frohlich_coupling": 2.54, "electron_polaron_binding_meV": 156, "electron_polaron_mass_m_e": 1.1, "hole_frohlich_coupling": 6.59, "hole_polaron_binding_meV": null, "hole_polaron_mass_m_e": null, "mean_longitudinal_polar_phonon_meV": 59}, "ground_state": {"method": "r²SCAN", "program": "dft", "energy_above_hull_meV_per_atom": 0, "magnetic_order": "none"}, "notes_on_the_results": {"notes": ["ε∞ is 3.80 and ε₀ is 18.2, and 1/ε∞ − 1/ε₀, as a mean over directions, is 0.207. The longitudinal polar modes that screen most lie between 24 and 86 meV. One mean stands for them only roughly.", "Electrons, at Γ: the conductivity mass is 0.64, and α uses ⟨√m⟩² = 0.62. Summed over the polar modes, α is 2.54, and with a mean phonon of 59 meV the length √(ħ/2mω) is 10.2 Å. The polaron is bound by 156 meV, and its mass is 1.1.", "Holes, at a point near k = (0.08, 0.5, 0.21): the conductivity mass is 4.4, and α uses ⟨√m⟩² = 4.1. Summed over the polar modes, α is 6.59, and with a mean phonon of 59 meV the length √(ħ/2mω) is 4.0 Å. The polaron is bound by 444 meV, and its mass is 53. By direction and band, the masses run from about 2.8 to 11 or more, so one mass stands for them only roughly. The polaron's binding and mass count as no value, since so strongly coupled a carrier may well trap itself and hop, which a large polaron's model doesn't describe. Another valley at a point near k = (0.45, 0, −0.79), 0.09 eV further from the gap, is left out.", "Each band within 0.12 eV of an edge is calculated out to 0.4 Å⁻¹ from it, and interpolated smoothly between the calculated directions. The conductivity mass is from the carriers' mean squared speed in those bands, by Boltzmann's weights. Their kT is set to two fifths of the phonons' energy, so that a parabolic band's current would be carried at that energy.", "For the coupling and the range of masses, a band is taken as a parabola in each direction, which understates α and the polaron's mass where it flattens further out. Where it doesn't reach the phonons' energy, the parabola is fitted where it comes nearest to that, and is rough. In the coupling, a split-off band counts by its Boltzmann factor at 300 K, or is left out if it's over 0.04 eV away and flat in some direction. A polaron's mass is the conductivity mass times the factor that Feynman's whole solution gives for the ellipsoid that best fits its band."]}, "run_times": {"this_property": ["r²SCAN DFPT Γ-point phonons, permittivity and Born charges with their ground state (20 atoms, 36 k-points, further k-points of its own for the field's response): 41 s on 16 vCPUs (AMD EPYC).", "r²SCAN single point with band energies, 2 runs (20 atoms, 36 k-points): 19 s (bands at 196 k-points) and 35 s (bands at 105 k-points) on 16 vCPUs.", "r²SCAN single point with band energies, 3 runs (20 atoms, 36 k-points, bands at 10 k-points): 12 to 28 s each on 4 vCPUs, summing to 66 s.", "Together these used 30 vCPU-minutes."]}}